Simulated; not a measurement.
{"material": "monolayer MoSi₂N₄ on MoSi₂(110)", "family": "contacts to monolayer semiconductors", "design": {"channel": "MoSi2N4", "contact": "MoSi2", "face": null}, "system": "monolayer MoSi₂N₄ on MoSi₂(110)", "channel": "MoSi₂N₄", "contact": "MoSi₂", "contact_structure": "C11b", "contact_face": "(110)", "method": "One unstrained sheet on a slab of the contact, relaxed in r²SCAN+rVV10 by our DFT code, with 0.1 eV of Gaussian smearing, from a structure that the learned potential PET-MAD had chosen and relaxed. The free sheet's HSE06 band edges, with spin–orbit shifts from r²SCAN in VASP, are placed by the electrostatic potential at the sheet's innermost atoms. The values are the cells' weighted mean.", "check_against_measurements": {"summary": "Against published spectra of 18 monolayers on clean conductors (such as those of Bruix et al.), hole barriers were 0.20 eV off (root mean square, and 0.64 at worst), and the change from one channel to another 0.13 eV off, while three monolayer transistors' electron barriers (Xing et al. and Liu et al.) were 0.16 to 0.63 eV under the calculated ones. The change from one contact to another is much less sure: in those spectra it was 0.23 eV off, no better than predicting no change (0.20), and in devices, mostly of thicker flakes that were calculated as one sheet, it was 0.34 eV off against 0.42, a gain that rests on one laboratory's series, with only 5 of 14 large calculated changes measured at half their size or more. One more measured contact gave no result, as its relaxation didn't settle. A later comparison, with one spectrum each of MoSSe, WSSe, PtTe₂, phosphorene, arsenene and PbI₂ (such as that of Sakano et al.), was worse: their hole barriers were 0.38 eV off (0.73 for phosphorene), and a change of channel 0.41 eV, against 0.73 for predicting none. Beyond those, only the dichalcogenides of Mo and W, PtSe₂, InSe and GaSe were compared. The other properties, the metallic compounds and most of the other contacts weren't.", "properties": {"electron barrier": {"bar": "missed, with an error of 0.23 eV in a change of contact in spectra, against 0.20 for predicting no change, though it met the bar in devices and, over all the spectra, for a change of channel", "least_change_taken_as_resolved": "0.45 eV"}, "hole barrier": {"bar": "missed, with an error of 0.23 eV in a change of contact in spectra, against 0.20 for predicting no change, though it met the bar in devices and, over all the spectra, for a change of channel", "least_change_taken_as_resolved": "0.45 eV"}}, "failed": {"a barrier's change between two contacts, against spectra": "an error in a change of 0.23 eV, against a bar of 0.40 and 0.20 for predicting no change, though it beat that against devices"}}, "limits": "This is an ideal, clean and static contact to an undoped sheet, unlike a metal that is evaporated straight onto one. The free sheet's edges are moved rigidly, which leaves out the contact's screening of the gap and the mixing of their states. Barriers read from transistors can be far lower. Only pure Fe, Co and Ni have spin, and no charge density wave is looked for, though a contact's free top layer can relax into one. The sheet can shift one thin slab's work function by up to about 0.3 eV.", "definitions": "The electron barrier is the sheet's conduction edge less the Fermi level, and the hole barrier the Fermi level less its valence edge. The spacing is between the two facing planes of atoms. The work of separation parts the two without letting either relax.", "free_sheet": {"structure": "MoSi₂N₄ type (α₁)", "lattice_A": [2.889, 2.889], "ionisation_energy_eV": 5.873, "electron_affinity_eV": 3.496}, "values": {"electron_barrier_eV": 0.205, "hole_barrier_eV": 2.172, "work_function_of_slab_underside_eV": 4.16, "vacuum_level_change_on_adding_sheet_eV": -0.458, "rigid_work_of_separation_J_per_m2": 0.398, "spacing_between_outer_planes_A": 3.468}, "cells": [{"contact_thickness": "4 planes", "contact_strains": [-0.0212, -0.0237], "area_A2": 50.61, "weight": 0.5, "values": {"electron_barrier_eV": 0.207, "hole_barrier_eV": 2.17, "work_function_of_slab_underside_eV": 4.16, "vacuum_level_change_on_adding_sheet_eV": -0.457, "rigid_work_of_separation_J_per_m2": 0.395, "spacing_between_outer_planes_A": 3.47}, "largest_force_eV_per_A": 0.024, "structure_from_learned_potential": {"cell_A": [[-1.445, 7.507, 0.0], [-5.779, -5.004, 0.0], [0.0, 0.0, 30.902]], "symbols": ["Mo", "N", "Si", "N", "N", "Si", "N", "Mo", "N", "Si", "N", "N", "Si", "N", "Mo", "N", "Si", "N", "N", "Si", "N", "Mo", "N", "Si", "N", "N", "Si", "N", "Mo", "N", "Si", "N", "N", "Si", "N", "Mo", "N", "Si", "N", "N", "Si", "N", "Mo", "N", "Si", "N", "N", "Si", "N", "Mo", "Mo", "Mo", "Si", "Si", "Si", "Si", "Si", "Si", "Mo", "Mo", "Mo", "Si", "Si", "Si", "Si", "Si", "Si", "Mo", "Mo", "Mo", "Si", "Si", "Si", "Si", "Si", "Si", "Mo", "Mo", "Mo", "Si", "Si", "Si", "Si", "Si", "Si"], "positions_A": [[-5.089, -2.915, 20.399], [-5.093, -1.244, 21.662], [-5.092, -1.245, 23.398], [-3.647, -2.079, 23.901], [-5.089, -1.241, 19.148], [-5.09, -1.244, 17.43], [-3.65, -2.069, 16.909], [-6.537, -0.41, 20.402], [-6.536, 1.258, 21.661], [-6.536, 1.257, 23.397], [-5.091, 0.424, 23.902], [-6.532, 1.266, 19.136], [-6.535, 1.254, 17.412], [-5.085, 0.419, 16.915], [-3.647, -0.408, 20.406], [-3.647, 1.26, 21.662], [-3.647, 1.258, 23.397], [-2.202, 0.424, 23.901], [-3.649, 1.269, 19.136], [-3.643, 1.261, 17.413], [-2.204, 0.423, 16.923], [-5.091, 2.093, 20.4], [-5.092, 3.76, 21.659], [-5.092, 3.76, 23.395], [-3.647, 2.926, 23.901], [-5.094, 3.752, 19.116], [-5.091, 3.761, 17.389], [-3.633, 2.932, 16.868], [-0.756, -0.412, 20.403], [-0.756, 1.257, 21.661], [-0.757, 1.257, 23.397], [0.688, 0.424, 23.9], [-0.749, 1.251, 19.136], [-0.758, 1.255, 17.413], [0.678, 0.415, 16.862], [-2.2, 2.09, 20.402], [-2.203, 3.76, 21.662], [-2.202, 3.76, 23.397], [-0.758, 2.926, 23.901], [-2.208, 3.754, 19.142], [-2.195, 3.761, 17.422], [-0.75, 2.925, 16.93], [-3.649, 4.591, 20.4], [-3.648, 6.262, 21.662], [-3.647, 6.261, 23.397], [-2.202, 5.428, 23.902], [-3.653, 6.264, 19.147], [-3.647, 6.264, 17.428], [-2.203, 5.428, 16.939], [0.022, 0.009, 13.768], [-2.912, 3.326, 13.762], [-4.332, -0.835, 13.748], [-5.284, 4.192, 13.783], [-6.732, 0.019, 13.82], [-2.376, 0.843, 13.838], [-3.376, 5.824, 13.811], [-4.827, 1.649, 13.791], [-0.51, 2.501, 13.832], [-5.779, 0.834, 11.547], [-1.445, 1.668, 11.547], [-2.889, -2.502, 11.547], [-3.841, 2.512, 11.561], [-5.286, -1.659, 11.561], [-0.952, -0.824, 11.561], [-1.937, 4.161, 11.561], [-3.382, -0.01, 11.561], [-4.826, -4.18, 11.561], [-4.334, -0.834, 9.289], [0.0, 0.0, 9.289], [-2.889, 3.336, 9.289], [-2.397, 0.844, 9.261], [-5.286, 4.18, 9.261], [-6.731, 0.01, 9.261], [-0.493, 2.493, 9.261], [-3.382, 5.829, 9.261], [-4.826, 1.659, 9.261], [-2.889, -2.502, 7.082], [-5.779, 0.834, 7.082], [-1.445, 1.668, 7.082], [-0.952, -0.824, 7.0], [-3.841, 2.512, 7.0], [-5.286, -1.659, 7.0], [-4.826, -4.18, 7.0], [-1.937, 4.161, 7.0], [-3.382, -0.01, 7.0]]}, "structure_after_dft": {"cell_A": [[-1.445, 7.507, 0.0], [-5.779, -5.004, 0.0], [0.0, 0.0, 30.902]], "symbols": ["Mo", "N", "Si", "N", "N", "Si", "N", "Mo", "N", "Si", "N", "N", "Si", "N", "Mo", "N", "Si", "N", "N", "Si", "N", "Mo", "N", "Si", "N", "N", "Si", "N", "Mo", "N", "Si", "N", "N", "Si", "N", "Mo", "N", "Si", "N", "N", "Si", "N", "Mo", "N", "Si", "N", "N", "Si", "N", "Mo", "Mo", "Mo", "Si", "Si", "Si", "Si", "Si", "Si", "Mo", "Mo", "Mo", "Si", "Si", "Si", "Si", "Si", "Si", "Mo", "Mo", "Mo", "Si", "Si", "Si", "Si", "Si", "Si", "Mo", "Mo", "Mo", "Si", "Si", "Si", "Si", "Si", "Si"], "positions_A": [[-5.098, -2.921, 20.53], [-5.099, -1.252, 21.777], [-5.098, -1.252, 23.511], [-3.654, -2.086, 24.007], [-5.098, -1.251, 19.292], [-5.099, -1.252, 17.562], [-3.656, -2.082, 17.064], [-6.544, -0.417, 20.531], [-6.543, 1.251, 21.776], [-6.543, 1.25, 23.51], [-5.098, 0.416, 24.007], [-6.542, 1.252, 19.283], [-6.542, 1.249, 17.548], [-5.095, 0.414, 17.066], [-3.653, -0.417, 20.533], [-3.653, 1.251, 21.776], [-3.654, 1.25, 23.51], [-2.209, 0.416, 24.007], [-3.653, 1.254, 19.286], [-3.652, 1.25, 17.552], [-2.209, 0.415, 17.064], [-5.098, 2.085, 20.53], [-5.098, 3.752, 21.775], [-5.098, 3.752, 23.51], [-3.654, 2.918, 24.007], [-5.099, 3.75, 19.279], [-5.098, 3.753, 17.543], [-3.649, 2.92, 17.044], [-0.764, -0.418, 20.531], [-0.764, 1.25, 21.776], [-0.764, 1.25, 23.51], [0.68, 0.416, 24.006], [-0.762, 1.248, 19.284], [-0.765, 1.251, 17.549], [0.678, 0.415, 17.04], [-2.208, 2.084, 20.531], [-2.21, 3.752, 21.776], [-2.209, 3.752, 23.51], [-0.764, 2.918, 24.007], [-2.211, 3.752, 19.286], [-2.207, 3.754, 17.554], [-0.762, 2.92, 17.067], [-3.655, 4.586, 20.53], [-3.654, 6.254, 21.776], [-3.654, 6.254, 23.51], [-2.209, 5.421, 24.007], [-3.654, 6.254, 19.288], [-3.654, 6.255, 17.556], [-2.21, 5.421, 17.063], [0.006, 0.003, 13.553], [-2.898, 3.333, 13.551], [-4.332, -0.834, 13.55], [-5.286, 4.187, 13.593], [-6.729, 0.014, 13.612], [-2.386, 0.843, 13.613], [-3.381, 5.823, 13.607], [-4.828, 1.653, 13.595], [-0.504, 2.494, 13.616], [-5.779, 0.834, 11.336], [-1.445, 1.668, 11.336], [-2.889, -2.502, 11.336], [-3.841, 2.512, 11.363], [-5.286, -1.659, 11.363], [-0.952, -0.824, 11.363], [-1.937, 4.161, 11.363], [-3.382, -0.01, 11.363], [-4.826, -4.18, 11.363], [-4.334, -0.834, 9.088], [0.0, 0.0, 9.088], [-2.889, 3.336, 9.088], [-2.397, 0.844, 9.054], [-5.286, 4.18, 9.054], [-6.731, 0.01, 9.054], [-0.493, 2.493, 9.054], [-3.382, 5.829, 9.054], [-4.826, 1.659, 9.054], [-2.889, -2.502, 6.875], [-5.779, 0.834, 6.875], [-1.445, 1.668, 6.875], [-0.952, -0.824, 6.805], [-3.841, 2.512, 6.805], [-5.286, -1.659, 6.805], [-4.826, -4.18, 6.805], [-1.937, 4.161, 6.805], [-3.382, -0.01, 6.805]]}}, {"contact_thickness": "5 planes", "contact_strains": [-0.0212, -0.0237], "area_A2": 50.61, "weight": 0.5, "values": {"electron_barrier_eV": 0.203, "hole_barrier_eV": 2.174, "work_function_of_slab_underside_eV": 4.16, "vacuum_level_change_on_adding_sheet_eV": -0.459, "rigid_work_of_separation_J_per_m2": 0.401, "spacing_between_outer_planes_A": 3.465}, "largest_force_eV_per_A": 0.026, "structure_from_learned_potential": {"cell_A": [[-1.445, 7.507, 0.0], [-5.779, -5.004, 0.0], [0.0, 0.0, 33.235]], "symbols": ["Mo", "N", "Si", "N", "N", "Si", "N", "Mo", "N", "Si", "N", "N", "Si", "N", "Mo", "N", "Si", "N", "N", "Si", "N", "Mo", "N", "Si", "N", "N", "Si", "N", "Mo", "N", "Si", "N", "N", "Si", "N", "Mo", "N", "Si", "N", "N", "Si", "N", "Mo", "N", "Si", "N", "N", "Si", "N", "Mo", "Mo", "Mo", "Si", "Si", "Si", "Si", "Si", "Si", "Mo", "Mo", "Mo", "Si", "Si", "Si", "Si", "Si", "Si", "Mo", "Mo", "Mo", "Si", "Si", "Si", "Si", "Si", "Si", "Mo", "Mo", "Mo", "Si", "Si", "Si", "Si", "Si", "Si", "Mo", "Mo", "Mo", "Si", "Si", "Si", "Si", "Si", "Si"], "positions_A": [[-9.598, -1.603, 22.737], [-9.596, 0.067, 23.995], [-9.596, 0.066, 25.73], [-8.151, -0.767, 26.234], [-9.591, 0.062, 21.473], [-9.596, 0.064, 19.749], [-8.157, -0.778, 19.215], [-11.039, 0.901, 22.738], [-11.042, 2.57, 23.995], [-11.041, 2.569, 25.73], [-9.596, 1.735, 26.235], [-11.048, 2.567, 21.474], [-11.037, 2.57, 19.752], [-9.594, 1.734, 19.264], [-8.15, 0.899, 22.733], [-8.153, 2.569, 23.995], [-8.152, 2.568, 25.73], [-6.707, 1.734, 26.234], [-8.147, 2.568, 21.477], [-8.154, 2.572, 19.755], [-6.714, 1.746, 19.212], [-9.597, 3.403, 22.735], [-9.598, 5.072, 23.995], [-9.596, 5.071, 25.73], [-8.151, 4.237, 26.235], [-9.599, 5.078, 21.476], [-9.596, 5.069, 19.753], [-8.148, 4.24, 19.27], [-5.265, 0.899, 22.733], [-5.265, 2.569, 23.995], [-5.263, 2.568, 25.73], [-3.818, 1.735, 26.235], [-5.272, 2.566, 21.474], [-5.266, 2.57, 19.75], [-3.82, 1.737, 19.261], [-6.708, 3.404, 22.738], [-6.708, 5.074, 23.996], [-6.707, 5.071, 25.731], [-5.262, 4.237, 26.234], [-6.706, 5.082, 21.476], [-6.703, 5.073, 19.755], [-5.263, 4.236, 19.258], [-8.152, 5.908, 22.734], [-8.153, 7.574, 23.992], [-8.152, 7.573, 25.728], [-6.707, 6.74, 26.234], [-8.151, 7.575, 21.45], [-8.151, 7.573, 19.722], [-6.693, 6.738, 19.21], [0.01, -0.013, 16.043], [-2.88, 3.348, 16.031], [-4.352, -0.836, 16.038], [-5.27, 4.193, 16.163], [-6.728, 0.014, 16.072], [-2.387, 0.854, 16.122], [-3.399, 5.838, 16.109], [-4.815, 1.655, 16.102], [-0.5, 2.481, 16.102], [-5.779, 0.834, 13.823], [-1.445, 1.668, 13.823], [-2.889, -2.502, 13.823], [-3.841, 2.512, 13.85], [-5.286, -1.659, 13.85], [-0.952, -0.824, 13.85], [-1.937, 4.161, 13.85], [-3.382, -0.01, 13.85], [-4.826, -4.18, 13.85], [-4.334, -0.834, 11.567], [0.0, 0.0, 11.567], [-2.889, 3.336, 11.567], [-2.397, 0.844, 11.557], [-5.286, 4.18, 11.557], [-6.731, 0.01, 11.557], [-0.493, 2.493, 11.557], [-3.382, 5.829, 11.557], [-4.826, 1.659, 11.557], [-2.889, -2.502, 9.301], [-5.779, 0.834, 9.301], [-1.445, 1.668, 9.301], [-0.952, -0.824, 9.27], [-3.841, 2.512, 9.27], [-5.286, -1.659, 9.27], [-4.826, -4.18, 9.27], [-1.937, 4.161, 9.27], [-3.382, -0.01, 9.27], [-2.889, 3.336, 7.092], [-4.334, -0.834, 7.092], [0.0, 0.0, 7.092], [-6.731, 0.01, 7.0], [-2.397, 0.844, 7.0], [-5.286, 4.18, 7.0], [-4.826, 1.659, 7.0], [-0.493, 2.493, 7.0], [-1.937, -1.678, 7.0]]}, "structure_after_dft": {"cell_A": [[-1.445, 7.507, 0.0], [-5.779, -5.004, 0.0], [0.0, 0.0, 33.235]], "symbols": ["Mo", "N", "Si", "N", "N", "Si", "N", "Mo", "N", "Si", "N", "N", "Si", "N", "Mo", "N", "Si", "N", "N", "Si", "N", "Mo", "N", "Si", "N", "N", "Si", "N", "Mo", "N", "Si", "N", "N", "Si", "N", "Mo", "N", "Si", "N", "N", "Si", "N", "Mo", "N", "Si", "N", "N", "Si", "N", "Mo", "Mo", "Mo", "Si", "Si", "Si", "Si", "Si", "Si", "Mo", "Mo", "Mo", "Si", "Si", "Si", "Si", "Si", "Si", "Mo", "Mo", "Mo", "Si", "Si", "Si", "Si", "Si", "Si", "Mo", "Mo", "Mo", "Si", "Si", "Si", "Si", "Si", "Si", "Mo", "Mo", "Mo", "Si", "Si", "Si", "Si", "Si", "Si"], "positions_A": [[-9.605, -1.609, 22.859], [-9.603, 0.059, 24.104], [-9.604, 0.06, 25.839], [-8.159, -0.774, 26.335], [-9.602, 0.058, 21.612], [-9.605, 0.058, 19.876], [-8.161, -0.779, 19.373], [-11.047, 0.894, 22.859], [-11.049, 2.562, 24.104], [-11.048, 2.562, 25.839], [-9.604, 1.728, 26.336], [-11.05, 2.561, 21.614], [-11.048, 2.563, 19.88], [-9.604, 1.728, 19.392], [-8.159, 0.893, 22.858], [-8.159, 2.561, 24.105], [-8.159, 2.562, 25.839], [-6.714, 1.728, 26.335], [-8.159, 2.561, 21.617], [-8.161, 2.563, 19.885], [-6.719, 1.732, 19.378], [-9.604, 3.396, 22.859], [-9.604, 5.065, 24.104], [-9.604, 5.064, 25.839], [-8.159, 4.23, 26.336], [-9.605, 5.066, 21.615], [-9.604, 5.062, 19.882], [-8.158, 4.23, 19.402], [-5.271, 0.893, 22.858], [-5.27, 2.561, 24.104], [-5.27, 2.562, 25.839], [-3.825, 1.728, 26.336], [-5.273, 2.56, 21.614], [-5.272, 2.562, 19.88], [-3.826, 1.729, 19.391], [-6.715, 3.396, 22.86], [-6.714, 5.065, 24.105], [-6.714, 5.064, 25.839], [-5.27, 4.23, 26.335], [-6.713, 5.066, 21.617], [-6.714, 5.063, 19.884], [-5.272, 4.228, 19.394], [-8.159, 5.899, 22.858], [-8.159, 7.566, 24.103], [-8.159, 7.566, 25.838], [-6.715, 6.733, 26.335], [-8.159, 7.566, 21.605], [-8.159, 7.566, 19.869], [-6.71, 6.73, 19.376], [0.005, -0.006, 15.886], [-2.887, 3.343, 15.878], [-4.342, -0.835, 15.883], [-5.28, 4.183, 15.951], [-6.731, 0.01, 15.922], [-2.392, 0.85, 15.952], [-3.393, 5.833, 15.941], [-4.823, 1.654, 15.939], [-0.496, 2.484, 15.94], [-5.779, 0.834, 13.666], [-1.445, 1.668, 13.666], [-2.889, -2.502, 13.666], [-3.841, 2.512, 13.692], [-5.286, -1.659, 13.692], [-0.952, -0.824, 13.692], [-1.937, 4.161, 13.692], [-3.382, -0.01, 13.692], [-4.826, -4.18, 13.692], [-4.334, -0.834, 11.405], [0.0, 0.0, 11.405], [-2.889, 3.336, 11.405], [-2.397, 0.844, 11.4], [-5.286, 4.18, 11.4], [-6.731, 0.01, 11.4], [-0.493, 2.493, 11.4], [-3.382, 5.829, 11.4], [-4.826, 1.659, 11.4], [-2.889, -2.502, 9.141], [-5.779, 0.834, 9.141], [-1.445, 1.668, 9.141], [-0.952, -0.824, 9.109], [-3.841, 2.512, 9.109], [-5.286, -1.659, 9.109], [-4.826, -4.18, 9.109], [-1.937, 4.161, 9.109], [-3.382, -0.01, 9.109], [-2.889, 3.336, 6.928], [-4.334, -0.834, 6.928], [0.0, 0.0, 6.928], [-6.731, 0.01, 6.855], [-2.397, 0.844, 6.855], [-5.286, 4.18, 6.855], [-4.826, 1.659, 6.855], [-0.493, 2.493, 6.855], [-1.937, -1.678, 6.855]]}}], "run_times": ["starting structure from the learned potential PET-MAD, 2 runs (85 to 94 atoms): 60 to 65 s each on 16 vCPUs (AMD EPYC).", "r²SCAN+rVV10 relaxation in our DFT code, 2 runs (85 to 94 atoms): 314 to 904 s each on 16 vCPUs (AMD EPYC, Intel Xeon).", "r²SCAN+rVV10 single point in our DFT code, 2 runs (85 to 94 atoms): 103 to 114 s each on 60 vCPUs (AMD EPYC).", "r²SCAN+rVV10 single points on the whole and its two parts in our DFT code, 2 runs (85 to 94 atoms): 134 to 291 s each on 16 vCPUs (AMD EPYC, Intel Xeon)."]}